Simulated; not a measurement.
{"formula": "Y8Ge3Te4S", "space_group": "R-3m", "property": "electric field gradients and quadrupole couplings", "method": {"name": "r²SCAN+rVV10", "program": "dft", "known_error": "In our tests on 74 crystals, 83 quadrupole couplings of various elements lay typically 10% from the measured ones, and within 25% four times in five, though small ones can be far off."}, "notes": ["The gradients are for atoms at rest. Vzz is the tensor's principal value of largest size. A coupling is the size of eQVzz/h, for the isotope's tabulated quadrupole moment Q (Stone, IAEA, INDC(NDS)-0833, 2021). A site's number counts its element's sites in the structure's order.", "Spin–orbit coupling is left out, which can move the gradients at and beside Te. In our tests it moved some heavy elements' by next to nothing, and Bi's in Bi₂Se₃ by over half."], "caution": "Some of these results are doubtful; see the notes after them.", "structure": {"cell": {"a": 8.377, "c": 21.11}, "sites": [["Y", "6c", 0, 0, 0.2402], ["Y", "18h", 0.165, 0.835, 0.0941], ["Ge", "9d", 0.5, 0, 0.5], ["Te", "3a", 0, 0, 0], ["Te", "9e", 0.5, 0, 0], ["S", "3b", 0, 0, 0.5]], "relaxed_in": "r²SCAN+rVV10", "starting_structure": "a calculated one from the Alexandria database"}, "values": {"sites": {"Y1": {"Vzz_1e21_V_per_m2": 0.47, "asymmetry": 0.0}, "Y2": {"Vzz_1e21_V_per_m2": 4.71, "asymmetry": 0.23}, "Ge": {"Vzz_1e21_V_per_m2": -1.01, "asymmetry": 0.56, "isotope": "73Ge", "quadrupole_coupling_size_MHz": 4.77, "highest_NQR_line_MHz": 0.775}, "Te1": {"Vzz_1e21_V_per_m2": 1.36, "asymmetry": 0.0}, "Te2": {"Vzz_1e21_V_per_m2": 4.86, "asymmetry": 0.4}, "S": {"Vzz_1e21_V_per_m2": 0.34, "asymmetry": 0.0, "Vzz_axis": "along c", "isotope": "33S", "quadrupole_coupling_size_MHz": 0.573, "highest_NQR_line_MHz": 0.286}}}, "ground_state": {"method": "r²SCAN+rVV10", "program": "dft", "energy_above_hull_meV_per_atom": 0, "magnetic_order": "none"}, "notes_on_the_results": {"notes": ["By Löwdin's projections, S's p orbital along the axis of Vzz holds 1.61 electrons, and the two across it 1.59 each on average. These counts move charge from anions to cations, so they compare only between sites with like neighbours, and to about 0.03 electron. In our tests an imbalance of under 0.2 electron followed the gradient poorly.", "At Y1, Y2, Ge, Te1 and Te2, a coarser mesh of k-points may change the gradient by up to a quarter, or by 0.04 × 10²¹ V/m² where it is small."]}, "run_times": {"this_property": ["r²SCAN+rVV10 single point with electric field gradients, 2 runs (16 atoms): 16 s (6×6×6 k-mesh) and 22 s (448 k-points) on 16 vCPUs (AMD EPYC).", "r²SCAN+rVV10 single point (16 atoms, 8×8×8 k-mesh): 38 s on 16 vCPUs (AMD EPYC).", "Together these used 20 vCPU-minutes."]}}